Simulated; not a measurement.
{"formula": "Sr4Ca3MnO8", "space_group": "R-3m", "property": "effective masses", "method": {"name": "r²SCAN+U without spin–orbit coupling or phonons, as the bare bands' conductivity masses, averaged over each edge's carriers at 300 K", "program": "The DFT code and BoltzTraP2 26.3.1", "known_error": "We have no test on magnets, whose masses depend strongly on the functional and the U."}, "notes": ["A carrier's mass is the harmonic mean over directions.", "The distance to the next band is the least at one k-point, among the states within 0.1 eV of the edge.", "The masses are averaged over magnetic domains.", "The moments are held in their order, which a real crystal may have lost at 300 K. Another order, even of nearly the same energy, can halve or double a heavy mass.", "The calculated cell is nearly 8 copies of a smaller one. That folds the bands, so the next band can be the same one, brought from another wavevector.", "These masses can depend strongly on the U, and with the same U two codes differed by a quarter in one of our tests. Real carriers in such a crystal may hop as small polarons, which are left out.", "The remaining notes are on the crystal's structure and ground state.", "In our tests on oxides of divalent Mn or Ni, the gap in r²SCAN with a U was mostly too narrow, by up to 1.8 eV.", "r²SCAN+U can choose the wrong magnetic order, or give one to a crystal that really has none."], "caution": "The crystal's structure or ground state is in some doubt; see the notes after the results.", "values": {"electron_mass_mₑ": 0.66, "electron_masses_by_direction_mₑ": {"in the ab plane": 0.65, "along c": 0.68}, "electron_density_of_states_mass_mₑ": 0.89, "effective_density_of_conduction_states_at_300_K_per_cm3": 2.1e+19, "distance_to_the_next_conduction_band_of_its_spin_eV": 0.0, "hole_mass_mₑ": 1.7, "hole_masses_by_direction_mₑ": {"in the ab plane": 1.7, "along c": 1.8}, "hole_density_of_states_mass_mₑ": 5.4, "effective_density_of_valence_states_at_300_K_per_cm3": 3.1e+20, "distance_to_the_next_valence_band_of_its_spin_eV": 0.0}, "structure": {"cell": {"a": 6.975, "c": 17.125}, "sites": [["Sr", "3a", 0, 0, 0], ["Sr", "9e", 0.5, 0, 0], ["Ca", "9d", 0.5, 0, 0.5], ["Mn", "3b", 0, 0, 0.5], ["O", "6c", 0, 0, 0.2449], ["O", "18h", 0.1648, 0.8352, 0.5774]], "relaxed_in": "r²SCAN+U (U = 1.7 eV on Mn)", "starting_structure": "a calculated one from the Alexandria database"}, "ground_state": {"method": "r²SCAN+U", "program": "dft", "energy_above_hull_meV_per_atom": 62, "magnetic_order": "antiferromagnetic", "kind_of_order_is_decided_in_this_method": false}, "notes_on_the_results": {"notes": ["The remaining notes are on the crystal's structure and ground state.", "The magnetic order is undecided, since the lowest states are too close to rank with confidence.", "The gap depends on the order: in r²SCAN+U and on the same k-points, another state, with a net moment of 5.0 μB per formula unit, has a gap that is 0.13 eV narrower."]}, "run_times": {"this_property": ["r²SCAN+U single point with band energies, 5 runs (32 atoms, 108 k-points, spin-polarised): from 61 s (bands at 39 k-points) to 2.6 min (bands at 320 k-points) on 16 vCPUs (AMD EPYC), summing to 11 min.", "BoltzTraP2, band interpolation and Boltzmann transport (32 atoms, 12 bands, 537 irreducible k-points): 5 s on 4 vCPUs (Intel Xeon).", "Together these used 3.0 vCPU-hours."]}}